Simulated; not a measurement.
{"formula": "BaRh4Se8", "space_group": "C2/m", "property": "refractive index and optical absorption", "method": {"name": "r²SCAN by independent particles, moved to HSE06's gap, without excitons, local fields, phonons or spin–orbit coupling", "program": "dft", "known_error": "In our tests on 54 crystals with direct gaps over 1.2 eV, it missed the refractive index measured below the gap by 3% on average, while Abbe numbers were about a quarter too high, and absorption near the edge was often only half the measured."}, "notes": ["The onsets share the error of HSE06's gap. In our tests on 13 compounds of Ru, Rh or Os without moments, to which it gave under 2.3 eV, HSE06's gap was always wider than the measured one, by 0.35 eV on average.", "Coordinates of k are in the reciprocal axes of the conventional cell."], "structure": {"cell": {"a": 16.044, "b": 3.797, "c": 11.581, "beta": 128.58}, "sites": [["Ba", "2a", 0, 0, 0], ["Rh", "4i", 0.1329, 0, 0.4637], ["Rh", "4i", 0.3342, 0, 0.1779], ["Se", "4i", 0.0477, 0, 0.7647], ["Se", "4i", 0.2979, 0, 0.9316], ["Se", "4i", 0.3347, 0, 0.6532], ["Se", "4i", 0.3957, 0, 0.4296]], "relaxed_in": "r²SCAN", "starting_structure": "a guess, made by putting other elements into another crystal's structure, and relaxing or resizing it with learned potentials"}, "values": {"refractive_index_at_long_wavelengths": 3.89, "electronic_permittivity": 15.1, "refractive_index_at_589_nm": 4.78, "refractive_index_at_589_nm_by_polarisation": {"at 6° from c": 4.2, "along b": 4.83, "nearly perpendicular to the bc plane": 5.29}, "birefringence_at_long_wavelengths": 0.052, "birefringence_at_589_nm": 1.086, "abbe_number": null, "onset_of_direct_absorption_at_1_per_μm_eV": 1.35, "onset_above_band_gap_eV": 0.42, "onset_of_direct_absorption_at_10_per_μm_eV": 1.6, "direct_absorption_at_589_nm_per_μm": 30, "efficiency_of_an_ideal_solar_cell_0.5_μm_thick_by_direct_absorption_percent": 20.2}, "ground_state": {"method": "r²SCAN", "program": "dft", "energy_above_hull_meV_per_atom": 0, "magnetic_order": "none"}, "notes_on_the_results": {"notes": ["Every transition is moved up by 0.44 eV, which makes the least direct gap 1.24 eV, as in HSE06. The band gap in HSE06 is 0.93 eV, and without phonons nothing is absorbed between the two.", "The transition across r²SCAN's least direct gap, at the zone-boundary point k = (1, 0, 0), is forbidden or nearly so: its Kane energy 2|p|²/m is under 0.01 eV. The first transition at that point whose mean Kane energy is 1 eV or more lies 1.30 eV higher.", "Some polarisation reaches 1 per μm at 1.30 eV, and at 1.54 eV all of them do, a spread of 0.24 eV. The first polarisation lies at 12° from c and the last at 51° from a, 89° apart.", "Up to 8 eV, the mean ε₂, smoothed by 0.1 eV, has a peak of 21 at 2.9 eV.", "Light of 589 nm lies above the direct gap, so the index there is the real part of a complex one, which we haven't tested and which can change fast with the wavelength. The mean index doesn't rise from 656 nm to 486, where it is 4.60 and 4.50, so it has no Abbe number.", "Sunlight (AM1.5G) offers 51.7 mA/cm² above the band gap of 0.93 eV, of which a film 500 nm thick on a mirror, with no reflection at its front, absorbs 34.6 by direct transitions. With only the radiative loss of a perfect absorber with that gap, a film's efficiency would be 20.2%. With so indirect a gap a real film also absorbs with a phonon's help, as silicon does, and could be far more efficient.", "The remaining notes are on the crystal's structure and ground state.", "At its size, the gap in r²SCAN is typically 20 to 40% too narrow, by our tests, and can be under half the real one."]}, "run_times": {"this_property": ["HSE06 single point with band energies (13 atoms, 81 k-points, bands at 12 k-points): 57 s on 16 vCPUs (AMD EPYC).", "HSE06 single point (13 atoms, 81 k-points): 35 s on 16 vCPUs (AMD EPYC).", "r²SCAN single point with independent-particle optics (13 atoms, 120 k-points, 60-point k-mesh for the optics, 181 bands, k·p interpolation between the k-points): 77 s on 4 vCPUs (AMD EPYC).", "r²SCAN single point with independent-particle optics (13 atoms, 120 k-points, 1 k-point for the optics, 44 empty bands): 31 s on 4 vCPUs (AMD EPYC).", "Together these used 32 vCPU-minutes."]}}